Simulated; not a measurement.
{"formula": "BaCa2F8", "space_group": "C2/m", "property": "elastic stiffness", "method": {"name": "r²SCAN, from the stresses under small strains with the atoms relaxed, at 0 K", "program": "dft", "known_error": "In our tests of r²SCAN on semiconductors and insulators without moments, the bulk modulus was typically 6% from the measured one (167 crystals), and the shear modulus 4%, mostly too high (57)."}, "notes": ["The remaining notes are on the crystal's structure and ground state.", "The gap of a halide in r²SCAN is typically 25 to 35% too narrow, by our tests."], "caution": "Some of these results are doubtful; see the notes after them.", "structure": {"cell": {"a": 6.823, "b": 11.217, "c": 4.233, "beta": 90.22}, "sites": [["Ba", "2a", 0, 0, 0], ["Ca", "4h", 0, 0.2863, 0.5], ["F", "4g", 0, 0.2399, 0], ["F", "4i", 0.4325, 0, 0.8631], ["F", "8j", 0.2071, 0.1208, 0.4954]], "relaxed_in": "r²SCAN", "starting_structure": "a calculated one from the Alexandria database"}, "values": {"bulk_modulus_GPa": null, "shear_modulus_GPa": null, "young_modulus_GPa": null, "poisson_ratio": null, "elastically_stable": null, "elastic_constants_GPa": null, "density_g_per_cm3": 3.79}, "ground_state": {"method": "r²SCAN", "program": "dft", "energy_above_hull_meV_per_atom": 87, "magnetic_order": "none"}, "notes_on_the_results": {"notes": ["A strain of about 1% moves atoms by up to 0.26 Å, and that cell ends about 5 meV per atom below the relaxed crystal. So the crystal is unstable, or only a small barrier keeps it from a lower structure, and there are no reliable elastic constants. Atoms of the site F2, counting that element's sites in the structure's order, move furthest, one of them roughly along b, under the strain ε₅ = −1.5%, ε₆ = +1.5% (x along a and y in the plane of a and b).", "A linear fit to the stresses all the same gives, in GPa, C₁₁ = 121, C₁₂ = 34.6, C₁₃ = 26.7, C₂₂ = 86.2, C₂₃ = 28.6, C₃₃ = 133, C₄₄ = −56.8, C₅₅ = 16.5, C₆₆ = −125, C₁₅ = 2.3, C₂₅ = 2.7, C₃₅ = −0.6, C₄₆ = −98.4 (atoms relaxed under strains of about 1%, x along a and y in the plane of a and b). By those the crystal would be mechanically unstable, but such a fit can't show that it is. These numbers may be far off, and don't count as results.", "That fit includes the lower structure's stress, so its numbers aren't this crystal's."]}, "run_times": {"this_property": ["r²SCAN relaxation in a fixed cell for the elastic constants, 8 runs (11 atoms, 120 k-points): from 8 s (5 steps) to 20 s (9 steps) on 16 vCPUs (AMD EPYC), summing to 1.9 min."]}}